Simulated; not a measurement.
{"formula": "Mn4Co11Ge5", "space_group": "R-3m", "property": "electric field gradients and quadrupole couplings", "method": {"name": "r²SCAN", "program": "dft", "known_error": "In our tests on 74 crystals, none a known magnet or with a U, 83 quadrupole couplings lay typically 10% from the measured ones, but small ones can be far off, and in four salts with nearly degenerate d orbitals Fe's Mössbauer splittings were mostly 1.6 to 3 times too large."}, "notes": ["The gradients are for atoms at rest. Vzz is the tensor's principal value of largest size. A coupling is the size of eQVzz/h, for the isotope's tabulated quadrupole moment Q (Stone, IAEA, INDC(NDS)-0833, 2021). A site's number counts its element's sites in the structure's order.", "The gradients are those of the magnetic state, whose order, uneven filling of the orbitals or slight distortion can give a site a gradient or an asymmetry that the structure's symmetry forbids. Where it makes a site's atoms differ, the largest is given. An NQR line leaves out the hyperfine field of that order, which would split it.", "The remaining notes are on the crystal's structure and ground state.", "r²SCAN puts the magnetic metals Cr, Fe and Co too low in energy beside many of their compounds, so one that has been made can seem unstable, most of all where that element is among its competing phases.", "r²SCAN can give a metal moments that are too large, or that the real one lacks, and can choose the wrong order."], "caution": "Some of these results are doubtful; see the notes after them.", "structure": {"cell": {"a": 4.024, "c": 49.3}, "sites": [["Mn", "6c", 0, 0, 0.1999], ["Mn", "6c", 0, 0, 0.4], ["Co", "3a", 0, 0, 0], ["Co", "6c", 0, 0, 0.0487], ["Co", "6c", 0, 0, 0.1501], ["Co", "6c", 0, 0, 0.2499], ["Co", "6c", 0, 0, 0.3489], ["Co", "6c", 0, 0, 0.45], ["Ge", "3b", 0, 0, 0.5], ["Ge", "6c", 0, 0, 0.1001], ["Ge", "6c", 0, 0, 0.2989]], "relaxed_in": "r²SCAN", "starting_structure": "a calculated one from the Materials Project"}, "values": {"sites": {"Mn1": {"Vzz_1e21_V_per_m2": 0.08, "asymmetry": 0.0, "isotope": "55Mn", "quadrupole_coupling_size_MHz": 0.604, "highest_NQR_line_MHz": 0.181}, "Mn2": {"Vzz_1e21_V_per_m2": -0.06, "asymmetry": 0.0, "isotope": "55Mn", "quadrupole_coupling_size_MHz": 0.477, "highest_NQR_line_MHz": 0.143}, "Co1": {"Vzz_1e21_V_per_m2": 2.53, "asymmetry": 0.0, "Vzz_axis": "along c (towards a neighbouring Co)", "isotope": "59Co", "quadrupole_coupling_size_MHz": 25.7, "highest_NQR_line_MHz": 5.5}, "Co2": {"Vzz_1e21_V_per_m2": 1.56, "asymmetry": 0.0, "Vzz_axis": "along c (along its bonds to Co and Ge)", "isotope": "59Co", "quadrupole_coupling_size_MHz": 15.9, "highest_NQR_line_MHz": 3.4}, "Co3": {"Vzz_1e21_V_per_m2": 0.03}, "Co4": {"Vzz_1e21_V_per_m2": 0.31, "asymmetry": 0.0, "Vzz_axis": "along c (along its bonds to Ge and Mn)", "isotope": "59Co", "quadrupole_coupling_size_MHz": 3.17, "highest_NQR_line_MHz": 0.68}, "Co5": {"Vzz_1e21_V_per_m2": -1.45, "asymmetry": 0.0, "Vzz_axis": "along c (along its bonds to Ge and Mn)", "isotope": "59Co", "quadrupole_coupling_size_MHz": 14.8, "highest_NQR_line_MHz": 3.16}, "Co6": {"Vzz_1e21_V_per_m2": -0.08, "asymmetry": 0.0, "Vzz_axis": "along c (along its bonds to Ge and Mn)", "isotope": "59Co", "quadrupole_coupling_size_MHz": 0.799, "highest_NQR_line_MHz": 0.171}, "Ge1": {"Vzz_1e21_V_per_m2": 0.18, "asymmetry": 0.0, "isotope": "73Ge", "quadrupole_coupling_size_MHz": 0.831, "highest_NQR_line_MHz": 0.138}, "Ge2": {"Vzz_1e21_V_per_m2": 1.28, "asymmetry": 0.0, "isotope": "73Ge", "quadrupole_coupling_size_MHz": 6.06, "highest_NQR_line_MHz": 1.01}, "Ge3": {"Vzz_1e21_V_per_m2": -0.65, "asymmetry": 0.0, "isotope": "73Ge", "quadrupole_coupling_size_MHz": 3.1, "highest_NQR_line_MHz": 0.516}}}, "ground_state": {"method": "r²SCAN", "program": "dft", "energy_above_hull_meV_per_atom": 3, "magnetic_order": "ferromagnetic"}, "notes_on_the_results": {"notes": ["At Co3, a coarser mesh of k-points changes the gradient by 56%.", "At Co5, a coarser mesh of k-points changes the gradient by 7%.", "At Co6, a coarser mesh of k-points changes the gradient by 13%.", "By Löwdin's projections, Co1's d orbitals hold 7.65 electrons, and dxy + dx²−y² − (dxz + dyz)/2 − dz² is +0.10, with z along the axis of Vzz; Co2's d orbitals hold 7.96 electrons, and dxy + dx²−y² − (dxz + dyz)/2 − dz² is +0.04, with z along the axis of Vzz; Co5's d orbitals hold 7.91 electrons, and dxy + dx²−y² − (dxz + dyz)/2 − dz² is −0.06, with z along the axis of Vzz. These counts move charge from anions to cations, so they compare only between sites with like neighbours, and to about 0.03 electron. A positive imbalance makes Vzz more positive, but uneven p orbitals, which aren't counted, often outweigh it.", "At Mn1, Mn2, Ge1, Ge2 and Ge3, a coarser mesh of k-points may change the gradient by up to a quarter, or by 0.04 × 10²¹ V/m² where it is small.", "At Co3 the asymmetry comes out as 0.00, with Vzz along c (along its bonds to Ge and Mn), and 59Co's coupling and highest NQR line as 0.342 and 0.073 MHz. Only Vzz is given as a value, and it shows only that the gradient is near zero, since in a metal so small a one may be mostly the k-mesh's noise."]}, "run_times": {"this_property": ["r²SCAN single point with electric field gradients, 2 runs (20 atoms, spin-polarised): 73 s (400 k-points) and 2.8 min (1,024 k-points) on 16 vCPUs (AMD EPYC).", "r²SCAN single point (20 atoms, 512 k-points, spin-polarised): 1.7 min on 16 vCPUs (AMD EPYC).", "Together these used 91 vCPU-minutes."]}}